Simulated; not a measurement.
{"film": "amorphous In–Ga–Zn oxide (In:Ga:Zn = 3:2:1)", "defect": "an oxygen vacancy", "method": "Plane-wave PAW DFT in VASP 6.6.1, with the potentials In_d, Ga_d_GW, Zn, O and H, at 450 eV, in a periodic amorphous cell of about 72 metal atoms, made self-consistent at the one k-point (¼, ¼, ¼). Each run begins with a rough one in PBEsol, which in a charged cell gives a BRMIX warning, as it starts from neutral atoms. Every run is a single point at a structure that r²SCAN relaxed in our DFT code, in a cell that a learned potential had quenched. A defect's structure is a minimum from a search about one site. It needn't be the lowest there, nor its charge the stable one. The cell has one defect for about 100 O, and a uniform background cancels any charge. Its O are matched to the perfect film's by the least movement, which also names any vacant site, and a distance from the defect is from the nearest of that site and its H. r²SCAN and LAK are meta-GGAs, and HSE06 is a screened hybrid. A quadrupole coupling, as NMR sees it, is C_Q = eQV_zz/h, where V_zz is the largest principal value in size of the electric field gradient at the nucleus, with the atoms at rest and no spin. η is that tensor's asymmetry, from 0 to 1, and near 1 the sign of C_Q means little. Q is 2.85783 for ²H, −25.58 for ¹⁷O, 772 for ¹¹⁵In, 107 for ⁷¹Ga and 122 for ⁶⁷Zn, in mb (Pyykkö, Mol. Phys. 116, 1328, 2018), the last good to 8%. The cores are frozen, so their polarisation is left out. The atoms described are any H, any hydroxyl's O, the nearest metal to any H on metal and, where electrons are trapped, the nearby metal or pair of metals whose spheres gain most s electrons in r²SCAN. Beside an H, those must also match the metals that hold the electrons in our DFT code. If that leaves no O or no metal, the most changed one is added, which is that within 4 Å whose 1s level the defect moves most, up or down. In, Ga and Zn count as bonded to O within 2.65, 2.35 and 2.5 Å, and to H within 2.45, 2.2 and 2.25, and H to O within 1.3.", "film's_making": "The film is modelled by 8 cubic, periodic and stoichiometric cells of 174 atoms, with no surface and no hydrogen of their own. A learned potential cooled each from a melt, at 10 K/ps from 1,900 to 700 K, at no pressure. r²SCAN relaxed the cells to zero pressure, though a cube keeps a shear stress of about 1 GPa, and aged them: it put a vacancy (neutral, and +2) or a proton at each O, or a hydride beside each metal atom, relaxed, undid that and relaxed again, and kept any form that was over 0.04 eV lower with no O–O or metal–metal bond. A wider search can still find lower ones. A sputtered or ALD film isn't made so, and its structure may differ.", "known_errors": "Against PySCF's r²SCAN with all electrons in 11 small molecules, the gradients at In, Ga and Zn were on average 10 to 12% too small with the usual potentials, and 2 to 4% with semicore ones, which free the next s and p shells. With either they were about 4% too small at O, and 3% too large at H. In four cells of amorphous InGaZnO₄, semicore potentials raised In's by 10%, Ga's by 9% and Zn's by 4%. No value here is corrected for that. In five defects' cells with the usual potentials, a cutoff of 600 eV or four k-points moved an element's in r²SCAN by under 1% on average. No larger cell was tried, and no second code has repeated a film.", "lab_check": "Against seven measured couplings of Zn, Ga and O in crystalline oxides and hydroxides, r²SCAN's median miss was 20%, which misses our bar of 15%, LAK's 20% and HSE06's 18%. r²SCAN's were 20 to 26% too small at three Ga, 43% at the one Zn, and up to 17% too large at three O. With semicore potentials, which we tried afterwards, its median miss was 18%. We found none at In or H, or in a film.", "series": "Quadrupole couplings: oxygen vacancies in amorphous In–Ga–Zn oxide (In:Ga:Zn = 3:2:1)", "cell": {"name": "cell 2, site 109", "atoms_with_no_defect": "In36 Ga24 Zn12 O102", "side_Å": 13.08, "film's_density_g/cm³": 6.15}, "charge": "+2", "metals_about_the_vacant_site_in_the_perfect_film": "In3Ga", "atoms_within_4_Å_of_the_defect_or_described_below,_by_their_numbers_in_this_cell,_xyz_in_Å": "the vacant site: 0.00 0.00 0.00; O 126: 1.97 -0.14 -0.52; Ga 37: 1.22 1.58 -0.75; In 21: -0.75 -0.72 -2.09; In 13: -1.95 1.09 0.80; O 99: -0.47 2.38 -0.14; O 152: 0.34 1.07 -2.37; O 77: -2.37 0.31 -1.15; O 113: 0.28 -1.92 1.91; In 26: 2.14 -1.42 1.14; O 119: -1.16 -2.50 -0.90; Zn 69: -1.46 -2.25 1.10; O 144: -0.73 1.50 2.44; O 125: 1.92 2.20 1.04; O 158: -2.64 -0.70 1.54; O 135: 0.81 -1.94 -2.76; Zn 64: 0.22 3.07 1.71; In 35: 0.75 -3.49 -1.38", "about_this_form": ["The film doesn't go back once this defect is undone, so its changes include a lasting rearrangement."], "nuclei": [{"nucleus": "¹⁷O of atom 144", "is": "the most changed O within 4 Å", "neighbours_(and_how_many_O_each_metal_has)": "Ga at 1.81 Å (4 O), Zn at 1.98 Å (5 O), In at 2.09 Å (5 O)", "from_the_defect_Å": 2.96, "in_the_perfect_film": "Ga at 1.86 Å (4 O), Zn at 2.10 Å (5 O), In at 2.13 Å (6 O), In at 2.44 Å (5 O)", "moved_from_there_Å": 0.72, "in_the_perfect_film_in_r²SCAN": {"C_Q_MHz": -3.73, "η": 0.2}, "C_Q_MHz": {"r²SCAN": -4.79, "LAK": -4.44, "HSE06": -5.07}, "η": {"r²SCAN": 0.93, "LAK": 0.92, "HSE06": 0.91}}, {"nucleus": "⁶⁷Zn of atom 69", "is": "the most changed metal within 4 Å", "neighbours": "O at 1.94, 1.99, 2.03 and 2.03 Å; nearest metal Ga at 3.02 Å", "from_the_defect_Å": 2.9, "in_the_perfect_film": "O at 1.94, 2.01, 2.02 and 2.20 Å; nearest metal Zn at 2.94 Å", "moved_from_there_Å": 1.48, "in_the_perfect_film_in_r²SCAN": {"C_Q_MHz": 24.3, "η": 0.42}, "C_Q_MHz": {"r²SCAN": 21.2, "LAK": 21.5, "HSE06": 21.6}, "η": {"r²SCAN": 0.63, "LAK": 0.63, "HSE06": 0.67}}], "other_atoms_within_4_Å": {"columns": "the atom (and its neighbours), its distance from the defect in Å, C_Q in MHz in the perfect film in r²SCAN, the same here in r²SCAN, LAK and HSE06, and η here in r²SCAN", "rows": ["O 126 (InGaZn, was In2GaZn) 2.04 3.99 4.87 4.60 5.05 0.54", "Ga 37 (5 O, was 6 O) 2.13 7.0 9.4 9.4 9.8 0.30", "In 21 (5 O, was 6 O) 2.34 -121 256 252 270 0.34", "In 13 (5 O, was 6 O) 2.38 141 207 204 219 0.31", "O 99 (In2GaZn) 2.43 -2.97 2.99 -2.85 3.14 0.97", "O 152 (InGa2) 2.62 -4.66 4.68 4.33 4.97 0.85", "O 77 (In2Ga, was In3Ga) 2.65 2.26 4.96 4.60 5.19 0.70", "O 113 (In2Zn) 2.72 5.32 5.55 5.03 5.84 0.30", "In 26 (6 O, was 5 O) 2.81 -178 163 161 171 0.25", "O 119 (In3Zn, was In3) 2.90 4.61 -1.63 -1.48 -1.77 0.66", "O 125 (Ga2Zn) 3.10 4.02 -3.65 -3.48 -3.81 0.69", "O 158 (InGaZn, was InGa2) 3.13 6.29 4.85 4.50 5.05 0.52", "O 135 (In2Ga) 3.47 5.23 5.68 5.21 5.96 0.46", "Zn 64 (5 O) 3.52 24.8 26.6 27.1 26.8 0.16", "In 35 (5 O) 3.83 -214 -197 -193 -210 0.80"]}, "run_times": ["r²SCAN ground state, with core levels and field gradients, in VASP, 2 runs (173 to 174 atoms): 671 to 799 s each on 16 vCPUs (AMD EPYC, Intel Xeon).", "LAK ground state, with core levels and field gradients, in VASP (173 atoms): 500 s on 16 vCPUs (Intel Xeon).", "HSE06 ground state, with core levels and field gradients, in VASP (173 atoms): 2,411 s on 16 vCPUs (AMD EPYC)."]}